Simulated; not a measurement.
{"property": "migration barrier of a dopant or an impurity", "host": "AlN", "host_structure": "wurtzite", "guest": "Pd", "defect": "interstitial Pd", "charge": 0, "unpaired_electrons": 0, "choice_of_charge": "A rough first look in r²SCAN tried the charges +2, +1 and 0. This one was taken as the lowest of those over part of the gap. It needn't be the stable one at a given Fermi level.", "definition": "The highest point of the lowest path that was found on which the guest can travel without end in at least one direction, counted from the defect's lowest form (a form is a relaxed local minimum), at a fixed charge and spin. As for diffusion in equilibrium, the path needn't pass through that form, though a guest that starts there has to get out of it first. The guest may take a host atom's site while that atom stays beside it (within 3.3 Å for the lowest form, unless the path has a lower one, and about 4.7 Å on the way, or 0.3 Å more in the larger cell). It leaves out the energy to form the defect, and any trapping at others.", "method": "Plane-wave PAW DFT in our DFT code, on the host's r²SCAN lattice, with the supercell fixed and all atoms free. Forms were relaxed from many starts and joined by climbing-image elastic bands, in r²SCAN at 420 eV, in 96 sites with one mean-value k-point. The search then went on from its low forms and hops in 300 sites with the Γ point. In all it took 123 relaxations and 82 bands in r²SCAN. r²SCAN's barrier is from single points on the deciding structures, at 520 eV with one mean-value k-point. HSE06's adds to each of those the change from r²SCAN to HSE06 in the 96-site cell, where both relaxed the forms and the bands. HSE06 had no search of its own. The barrier has no spin polarisation. Single points at 420 eV, with the searches' k-points, then tested the lowest form and the highest saddle against r²SCAN's triplet and, if that lay under 2.5 eV above, against a start with opposite spins. Warnings about magnetism can come from those. There is no zero-point, thermal, spin–orbit or added dispersion term.", "known_errors": "Against measured barriers of interstitials, r²SCAN missed 13 in covalent semiconductors, mostly silicon, by 0.11 eV on average (at worst 0.75 too low); 5 of H, Li and He in TiO₂, SnO₂ and In₂O₃ by 0.42 eV on average (at worst 1.15 too low); and 10 loosely measured ones, most in nitrides, by 0.43 eV on average (at worst 1.15 too low). HSE06 did about as well. None was of a halogen or in HfO₂, ZrO₂ or Al₂O₃, and a measured barrier can include trapping or be along a harder direction. The search can miss a lower form or path. A second one, with other random starts and twice the effort, moved 3 of 97 barriers by over 0.1 eV. VASP, on the same structures, came within 0.02 eV of 18 r²SCAN barriers of closed-shell defects in hosts with a gap, on average, and 0.11 at worst.", "migration_barrier_eV": {"r2SCAN": 1.08, "HSE06": 1.09}, "r2SCAN_barrier_is_for_travel": "within the (0 0 1) plane", "directions": {"about": "These are r²SCAN's as relaxed, and those by extent count from form A. Directions and planes are in the conventional cell, and stand for their equivalents, which together may span more dimensions than one path does. All but the lowest had a lighter search, and so are upper bounds.", "r2SCAN_barriers_by_extent_of_travel_eV": {"within the (0 0 1) plane": 1.08, "in all three dimensions": 1.91}}, "path": {"about": "Structures and energies here are r²SCAN's as relaxed, before the final single points, and energies count from form A. A letter stands for all of a form's copies by symmetry, and a hop may be taken either way. Up to five of the lowest forms are listed, with those on the path. Other atoms than those named may lie well off their sites.", "forms": {"A": {"r2SCAN_energy_eV": 0.0, "is": "Pd between the sites. Nearest to the guest are 1 N at 2.04 Å, 1 Al at 2.16 Å, 2 N at 2.33 to 2.35 Å and 2 Al at 2.39 to 2.40 Å."}, "B": {"r2SCAN_energy_eV": 0.65, "is": "Pd between the sites. Nearest to the guest are 2 N at 1.99 to 2.04 Å, 4 Al at 2.14 to 2.40 Å and 1 N at 2.37 Å."}, "C": {"r2SCAN_energy_eV": 1.01, "is": "Pd between the sites. Nearest to the guest are 3 N at 2.08 to 2.09 Å and 6 Al at 2.26 to 2.40 Å."}, "D": {"r2SCAN_energy_eV": 1.46, "is": "Pd between the sites. Nearest to the guest are 2 N at 2.00 to 2.04 Å, 3 Al at 2.13 to 2.36 Å and 1 N at 2.45 Å."}}, "hops": [{"hop": 1, "between": ["A", "A"], "largest_moves": "Pd by 1.6 Å", "r2SCAN_energies_along_it_eV": [0.0, 0.61, 1.08, 0.86, 0.32, 0.0], "is_the_highest": true}, {"hop": 2, "between": ["A", "A"], "largest_moves": "Pd by 1.5 Å", "r2SCAN_energies_along_it_eV": [0.0, 0.08, 0.22, 0.08, 0.0]}], "a_sequence_of_hops_that_repeats": [1, 2], "at_the_highest_saddle": "Nearest to the guest are 3 N at 2.14 to 2.22 Å, 3 Al at 2.27 Å and 1 Al at 2.67 Å."}, "r2SCAN_as_relaxed_by_sites_in_the_supercell_eV": {"96": 0.92, "300": 1.08, "96, for the larger cell's form and saddle": 0.92}, "structures": {"about": "The cells are the host's r²SCAN ones. The atoms are those within 4.5 Å of the guest, in Å from it, as r²SCAN relaxed them. The saddle needn't lie beside the lowest form.", "space_group": "P6_3mc (186)", "conventional_cell_ang": [[3.107, 0.0, 0.0], [-1.553, 2.69, 0.0], [0.0, 0.0, 4.978]], "supercell_ang": [[0.0, 0.0, 14.935], [15.533, 0.0, 0.0], [-7.767, 13.452, 0.0]], "lowest_form": ["Pd 0.00 0.00 0.00", "N -0.02 -0.93 1.82", "Al -0.02 -1.01 -1.91", "N 1.61 0.05 -1.68", "N -1.63 0.05 -1.68", "Al 1.63 0.04 1.75", "Al -1.65 0.04 1.75", "Al 1.54 1.83 -0.92", "Al -1.56 1.83 -0.92", "N 1.57 1.85 1.02", "N -1.60 1.85 1.02", "N -0.01 2.74 -1.53", "Al -0.01 2.72 1.60", "Al -0.01 -2.73 1.70", "N -0.01 -2.82 -1.70", "Al 3.07 -0.87 -0.92", "Al -3.10 -0.87 -0.92", "N 3.10 -0.87 0.99", "N -3.13 -0.87 0.99", "Al 1.65 0.09 -3.55", "Al -1.68 0.09 -3.55", "Al -0.01 -0.88 3.88", "N 1.64 0.08 3.62", "N -1.67 0.08 3.62", "N 1.53 -3.56 0.97", "Al 1.53 -3.57 -0.93", "N -1.55 -3.56 0.97", "N -0.01 -0.91 -3.90", "Al -1.56 -3.57 -0.93", "N 3.08 -2.66 -1.52", "N -3.11 -2.66 -1.52", "Al 3.08 -2.66 1.59", "Al -3.10 -2.66 1.58", "Al -0.01 2.73 -3.43", "N 3.09 2.72 -1.51", "N -3.12 2.72 -1.51", "N -0.01 2.72 3.51", "Al 3.11 2.74 1.60", "Al -3.14 2.74 1.60"], "highest_saddle": ["Pd 0.00 0.00 0.00", "N -1.02 -0.59 -1.79", "N 0.61 -1.45 1.56", "N -0.95 1.26 1.56", "Al 0.69 -1.47 -1.58", "Al -0.93 1.33 -1.58", "Al -1.05 -0.60 1.92", "Al 2.17 1.25 -0.92", "N 2.19 1.26 1.01", "Al 2.19 -0.53 1.69", "Al 0.63 2.16 1.69", "N 0.70 2.24 -1.65", "N 2.29 -0.51 -1.65", "Al -2.46 -1.42 -0.88", "N -2.51 -1.45 1.04", "N -2.53 2.20 -1.58", "N 0.64 -3.29 -1.58", "Al -2.51 2.17 1.67", "Al 0.63 -3.25 1.67", "Al -0.97 -0.56 -3.63", "N -0.99 -0.57 3.76", "N 0.63 3.93 1.00", "N 3.72 -1.42 1.00", "Al 0.64 3.96 -0.91", "Al 3.75 -1.43 -0.91", "Al 2.29 -0.49 -3.53", "Al 0.72 2.23 -3.53", "N 0.67 -1.45 -3.95", "N -0.92 1.31 -3.95", "N 2.24 -0.50 3.60", "N 0.69 2.19 3.60", "Al -4.02 1.26 -0.89", "Al -0.92 -4.12 -0.89", "N -4.02 -0.53 -1.49", "N -2.47 -3.22 -1.49", "Al -0.94 1.29 4.02", "Al 0.65 -1.46 4.02", "N -4.03 1.26 1.01", "N -0.92 -4.12 1.01", "Al -4.05 -0.53 1.61", "Al -2.48 -3.24 1.61"]}, "warnings_in_any_run_including_those_set_aside": {"cutoff_below_recommended": "The cutoff of 420 eV is below the recommended 500 eV.", "changed_orbitals": "An atom's p, d or f electrons moved to other orbitals or atoms between two SCF runs.", "barrier_in_doubt": "The path is highest at an end point, so it has no barrier, to the accuracy of force_tolerance.", "neb_end_point": "The first end point is at least 0.017 eV higher than another geometry on the same side of the energy maximum, so the barrier from this end point is underestimated."}, "run_times": ["a first look at one charge, with several r²SCAN relaxations side by side, in our DFT code (97 atoms): 187 s on 16 vCPUs (AMD EPYC).", "a stretch of the search, which is many r²SCAN relaxations and elastic bands, in our DFT code, 2 runs (97 to 301 atoms): 4,075 to 4,521 s each on 16 vCPUs (AMD EPYC).", "r²SCAN single point, in our DFT code, 2 runs (97 atoms): 15 to 16 s each on 16 vCPUs (AMD EPYC).", "r²SCAN single point, at the higher cutoff and on the finer mesh, in our DFT code, 5 runs (301 atoms): 48 to 79 s each on 16 vCPUs (AMD EPYC).", "relaxations in r²SCAN and then in HSE06, in our DFT code (97 atoms): 75 s on 16 vCPUs (AMD EPYC).", "elastic bands in r²SCAN and then in HSE06, with their ends' relaxations, in our DFT code, 4 runs (97 atoms): 230 to 395 s each on 16 vCPUs (AMD EPYC).", "HSE06 single point, in our DFT code (97 atoms): 41 s on 16 vCPUs (AMD EPYC).", "r²SCAN single points that test a closed shell against spin-polarised states, in our DFT code, 3 runs (97 to 301 atoms): 40 to 162 s each on 16 vCPUs (AMD EPYC)."]}